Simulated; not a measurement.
{"formula": "La2Te4O11", "space_group": "C2/c", "property": "elastic stiffness", "method": {"name": "r²SCAN, from the stresses under strains of about 1% with the atoms relaxed, at 0 K", "program": "dft", "known_error": "In our tests of r²SCAN on semiconductors and insulators without moments, the bulk modulus was typically 6% from the measured one (167 crystals), and the shear modulus 4%, mostly too high (57)."}, "notes": ["The constants are the independent ones, in Voigt's notation, with x along a and y in the plane of a and b.", "The first three moduli are a polycrystal's, as Hill's means of Reuss's and Voigt's bounds, and they give the sound speeds and the Debye temperature. The hydrostatic bulk modulus is a single crystal's, in the limit of zero pressure. The minimum conductivity is Cahill's estimate of what vibrations alone would carry in the same solid fully disordered, at high temperature, and isn't the crystal's.", "An elastically stable crystal can still have unstable vibrations.", "The values leave out spin–orbit coupling.", "The remaining notes are on the crystal's structure and ground state.", "The gap in r²SCAN is typically 20 to 30% too narrow, by our tests."], "values": {"bulk_modulus_GPa": 48.8, "shear_modulus_GPa": 31.2, "young_modulus_GPa": 77.1, "poisson_ratio": 0.24, "elastically_stable": true, "elastic_constants_GPa": {"C11": 130, "C12": 31.0, "C13": 31.1, "C22": 84.4, "C23": 38.4, "C33": 65.8, "C44": 33.9, "C55": 35.4, "C66": 38.9, "C15": -15.3, "C25": -11.0, "C35": -17.4, "C46": -8.3}, "density_g_per_cm3": 5.86, "hydrostatic_bulk_modulus_GPa": 44.2, "bulk_modulus_bounds_GPa": [44.2, 53.5], "shear_modulus_bounds_GPa": [28.7, 33.6], "universal_anisotropy_index": 1.1, "bulk_over_shear_modulus": 1.57, "young_moduli_along_x_y_z_GPa": [111, 60.6, 42.4], "linear_compressibilities_along_x_y_z_per_TPa": [4.52, 5.91, 12.2], "longitudinal_sound_speed_km_per_s": 3.93, "transverse_sound_speed_km_per_s": 2.31, "mean_sound_speed_km_per_s": 2.56, "debye_temperature_K": 302, "minimum_lattice_thermal_conductivity_W_per_m_K": 0.75}, "structure": {"cell": {"a": 12.864, "b": 5.318, "c": 16.556, "beta": 105.32}, "sites": [["La", "8f", 0.1184, 0.2453, 0.038], ["Te", "8f", 0.1177, 0.2278, 0.7019], ["Te", "8f", 0.1324, 0.2203, 0.3723], ["O", "4e", 0, 0.651, 0.25], ["O", "8f", 0.0261, 0.0968, 0.6026], ["O", "8f", 0.075, 0.3754, 0.4527], ["O", "8f", 0.1443, 0.4508, 0.1717], ["O", "8f", 0.2066, 0.0389, 0.9411], ["O", "8f", 0.2513, 0.4281, 0.3722]], "relaxed_in": "r²SCAN", "starting_structure": "a measured one from the Crystallography Open Database"}, "ground_state": {"method": "r²SCAN", "program": "dft", "energy_above_hull_meV_per_atom": 0, "magnetic_order": "none"}, "run_times": {"this_property": ["r²SCAN relaxation in a fixed cell for the elastic constants, 8 runs (34 atoms, 36 k-points): from 64 s (6 steps) to 3.9 min (8 steps) on 4 vCPUs, summing to 20 min.", "r²SCAN relaxation in a fixed cell for the elastic constants (34 atoms, 36 k-points, 4 steps): 40 s on 16 vCPUs (Intel Xeon).", "Together these used 89 vCPU-minutes."]}}